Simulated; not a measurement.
{"formula": "VO2", "space_group": "P2_1/c", "property": "vacancy", "of": {"defect": "V vacancy", "charge": 0}, "method": {"name": "r²SCAN+U (U = 1 eV on V) supercell, relaxed in a fixed cell", "program": "dft"}, "notes": ["It is in a ferromagnetic supercell of 96 atoms that repeats every 10.7 Å.", "With a U, the energy of elemental V has a shift that is fitted to measured formation enthalpies.", "In the compound the chemical potential of V is at most its element's, and wherever it is lower, the vacancy costs less by as much.", "Only the neutral defect was calculated, though in a crystal with a gap a charged one may cost less.", "The remaining notes are on the crystal's structure and ground state.", "A real form can lie above another if it is made at high pressure or temperature. DFT can also misrank two forms, as r²SCAN puts rutile above anatase, and hcp Co above bcc.", "r²SCAN+U can choose the wrong magnetic order, or give one to a crystal that really has none.", "A U can give moments to a compound with one d electron that really has none, as it does the metal SrVO₃, and VO₂, whose ions really pair."], "caution": "The crystal's structure or ground state is in some doubt; see the notes after the results.", "structure": {"cell": {"a": 5.362, "b": 4.457, "c": 5.35, "beta": 111.94}, "sites": [["V", "4e", 0.2482, 0.01, 0.2364], ["O", "4e", 0.1021, 0.7019, 0.4053], ["O", "4e", 0.4017, 0.2005, 0.6085]], "relaxed_in": "r²SCAN+U (U = 1 eV on V)", "starting_structure": "a measured one from the Crystallography Open Database"}, "values": {"formation_energy_with_its_atom_put_in_its_element_eV": 6.03, "element_as": "V's fitted energy", "change_of_net_moment_muB": -5.0}, "ground_state": {"method": "r²SCAN+U", "program": "dft", "energy_above_hull_meV_per_atom": 9, "magnetic_order": "ferromagnetic", "kind_of_order_is_decided_in_this_method": false}, "notes_on_the_results": {"notes": ["Relaxing moves the nearest atoms: 6 O by 0.04 to 0.27 Å outwards.", "The crystal's gap in r²SCAN+U is 0.51 eV, and the vacancy leaves no level deep in it, and no free electrons or holes.", "If V's charge in the crystal is +4, as was assumed, its vacancy leaves four holes. A U can hold them on single atoms, so relaxations were started with them on chosen atoms, and with none chosen. In the lowest, they go mainly to 1 V at 2.9 Å, 1 V at 3.1 Å and 2 V at 3.5 Å from the empty site. The moment within those atoms' spheres is 0.1 μB, against 0.8 in the crystal. Of the three starts, two ended in that state. The start on 1 V at 2.9 Å, 1 V at 3.1 Å, 1 V at 3.5 Å and 1 V at 4.5 Å ended with them on 1 V at 2.9 Å, 1 V at 3.1 Å, 1 V at 3.5 Å and 1 V at 4.5 Å, 0.24 eV higher. No start put a lone hole on a single anion. Other placements may be lower.", "The vacancy is set against the supercell relaxed without it, which lies 0.03 eV under the undistorted crystal. A learned potential (PET-OMat) gave DFT its first guess, and found no other low minimum by pushing the atoms around this vacancy. Three further starting structures for DFT had a new bond or two between the vacancy's anions. Those gave no clearly lower form. Also relaxed: the same site from a starting structure with bonded anions, 0.46 eV higher (its largest move is O's 0.27 Å); the same site from a starting structure with bonded anions, 3.02 eV higher (its largest move is O's 1.13 Å, its shortest new contact is O–O at 1.39 Å and its highest filled level lies about 0.2 eV above the valence band); the same site from a starting structure with bonded anions, 3.07 eV higher, or less, since a start of its electrons didn't finish (its largest move is O's 1.13 Å, its shortest new contact is O–O at 1.38 Å and its highest filled level lies about 0.2 eV above the valence band).", "The remaining notes are on the crystal's structure and ground state.", "The crystal lies 9 meV per atom above another structure of this formula, one from our own calculations in space group P2_1/c too but with its atoms arranged differently.", "The magnetic order is undecided, since the lowest states are too close to rank with confidence.", "The gap depends on the order: in r²SCAN+U and on the same k-points, another state, with opposed spins and no net moment, has a gap that is 0.41 eV wider."]}, "run_times": {"this_property": ["The learned potential PET-OMat, relaxations of a supercell with a vacancy (95 atoms, 1 defect position): 68 s on 16 vCPUs (Intel Xeon).", "r²SCAN+U relaxation in a fixed cell, 14 runs (16 k-points, spin-polarised): from 8.9 min (96 atoms, 10 steps) to 50 min (95 atoms, 43 steps) on 16 vCPUs (AMD EPYC), summing to 5.6 h.", "r²SCAN+U single point (12 atoms, 128 k-points, spin-polarised): 17 s on 4 vCPUs (AMD EPYC).", "r²SCAN+U single point, 4 runs (spin-polarised): from 15 s (12 atoms, 360 k-points) to 7.0 min (96 atoms, 45 k-points) on 16 vCPUs (AMD EPYC), summing to 20 min.", "r²SCAN+U relaxation in a fixed cell, with its SCF unconverged (95 atoms, 16 k-points, spin-polarised): 24 min on 16 vCPUs (AMD EPYC).", "Together these used 101 vCPU-hours.", "Its runs, timed or not, include those on the perfect crystal, but not any shared ones behind its element's energy."]}}